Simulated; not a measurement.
{"material": "amorphous SiO₂/largely crystalline HfO₂ with an oxide layer of 75% Ca and 25% Nb", "family": "dipole layers between amorphous silica and largely crystalline hafnia", "design": {"dopant": "Nb", "codopant": "Ca", "share": 75}, "added_cations_1e14_per_cm2": {"Ca": 5.44, "Nb": 1.81}, "method": "Learned potentials made this structure. NEP89 quenched the two films, and PET-MAD relaxed them, and then, with every mass set to 25 u, melted the middle of the stack at 5000 K, held it at 3200 K for 4.5 ps, cooled it to 1400 K in 9 ps and then to 100 K, and relaxed it. r²SCAN at 500 eV (PAW, Γ point, dipole correction) then relaxed it for up to 12 steps, towards 0.12 eV/Å. Atoms tagged 0 stayed where the potentials put them, and those tagged 2 moved as one body. The undoped stacks' and crystalline oxides' values were calculated beforehand in the DFT code, with the same PAW files. A threshold shift is the vacuum step of a blank, which is the same stack with a layer of HfO₂, less this stack's.", "check_against_measurements": "This method missed its check: for six elements, differences between mean shifts were 0.32 V off, where 0.25 was allowed and predicting no change gives 0.44. That supports a large change's direction, and not its size. The other quantities are unchecked. No measured shift was compared for Ca. No measured shift was compared for Nb.", "limits": "There is no silicon channel, gate metal or fixed charge, and the layer was put at the interface by hand. The potentials have no explicit long-range electrostatics. PET-MAD's energies favour large dipoles more than r²SCAN's do, so it probably exaggerates differences between layers. The slab's free faces can set its gap. The melt's height is fixed by an assumed volume for each oxide, which the added thickness mostly repeats.", "note": "This is one small glass. Its step scatters from glass to glass by 0.6 to 1.2 V, depending on the layer, so only the mean of many is a prediction. A state's shares are as the DFT code divides it among the atoms, and another division would give other shares.", "zero_of_the_shifts": "The blank only adds HfO₂ to HfO₂, which should shift nothing, yet its vacuum step lies 0.26 ± 0.05 V from that of the stack with no layer, for an unknown cause. So the zero of these shifts is unsure by about that much, and those from the blank were mostly more negative than the measured ones.", "threshold_shift_of_all_cells_V": {"mean": -0.777, "standard_error": 0.077, "cells": 128, "mean_from_the_stack_with_no_layer": -0.513}, "r2SCAN": {"vacuum_step_hafnia_less_silica_eV": 0.137, "slab_gap_eV": 3.31, "highest_filled_state_shares": {"O": 0.94, "Si": 0.02, "Hf": 0.01, "Nb": 0.0, "Ca": 0.03}, "lowest_empty_state_shares": {"O": 0.34, "Si": 0.01, "Hf": 0.01, "Nb": 0.62, "Ca": 0.02}, "threshold_shift_V": -1.554, "largest_force_left_eV_per_angstrom": 0.541, "dopants": {"Ca": {"effective_coordination_number": 4.54, "oxygen_bond_angstrom": 2.312, "share_of_its_oxygens_on_Si": 0.62, "share_of_its_oxygens_on_Hf": 0.38}, "Nb": {"effective_coordination_number": 4.54, "oxygen_bond_angstrom": 1.928, "share_of_its_oxygens_on_Si": 0.22, "share_of_its_oxygens_on_Hf": 0.44}}, "Si_O_Si_bridges": 41, "oxygens_on_one_Si": 14, "O_O_bonds": 0}, "structure_from_the_learned_potentials": {"cell_angstrom": [10.5, 10.5, 29.0], "elements": "O O O O O O Si O O O O O Si Si O O Si O O Si O O Si Si O O O Si O Si Si O O O O O Si O O O Si O O Si Si Si O Si Si Si Si Si O O Si Si O O O O O Si O O Si O O O O O O O Hf O Hf Hf O Hf Hf Hf O Hf O O O O O O O Hf Hf O Hf Hf O O O O Hf O O O Hf O O O O Hf O O O O O Hf O O O Hf Hf Hf O Hf O O O Hf Hf O O O O O O O O O O Hf Hf O O O Hf O O O O O Nb Ca Ca O Ca O O O Ca Ca O Ca O O Nb", "tags": "1101110100001111010000111111010101100110101000101111100111111001100000012111212122221221212121112122112121121112211121111222212211221222212111221111111111111111111", "positions_angstrom": [[0.59, 9.037, 17.535], [5.098, 5.911, 16.199], [5.738, 10.232, 6.352], [5.488, 9.18, 13.215], [1.472, 9.6, 10.472], [3.845, 0.238, 10.842], [6.43, 6.566, 7.58], [0.587, 8.276, 12.453], [1.25, 0.537, 7.465], [0.655, 1.933, 5.345], [3.642, 8.702, 6.79], [6.142, 5.999, 9.102], [5.786, 2.733, 12.913], [4.913, 6.474, 10.044], [10.054, 1.255, 9.106], [3.383, 8.37, 11.904], [0.728, 7.141, 7.981], [2.121, 1.683, 9.582], [9.621, 7.134, 5.435], [8.644, 1.46, 8.32], [10.139, 5.967, 7.739], [3.02, 0.403, 5.672], [3.61, 3.736, 11.026], [8.87, 0.472, 14.868], [8.109, 6.738, 13.695], [9.353, 2.246, 11.58], [10.055, 10.41, 13.795], [9.143, 6.164, 14.771], [0.461, 9.756, 5.24], [4.762, 7.884, 12.597], [0.999, 1.764, 8.502], [4.178, 5.215, 10.635], [2.16, 6.698, 7.329], [0.763, 7.303, 9.642], [6.807, 2.485, 11.694], [4.944, 6.432, 6.866], [1.363, 0.512, 5.849], [7.838, 2.446, 9.343], [7.576, 10.381, 14.014], [7.773, 0.113, 8.093], [3.673, 1.241, 9.569], [8.379, 9.39, 5.923], [8.464, 4.612, 10.992], [7.14, 9.61, 6.98], [4.124, 10.233, 6.73], [3.674, 7.267, 7.501], [4.326, 2.68, 9.923], [10.28, 2.947, 6.33], [0.344, 8.441, 10.773], [5.933, 10.366, 14.281], [0.89, 9.47, 13.568], [8.142, 3.048, 10.867], [1.916, 7.005, 16.467], [0.056, 8.493, 7.386], [9.87, 8.713, 5.933], [2.713, 9.801, 11.513], [8.79, 2.068, 14.92], [9.265, 8.724, 10.75], [2.062, 3.812, 11.226], [4.532, 6.708, 13.676], [5.522, 1.344, 13.698], [9.252, 5.818, 6.382], [8.962, 2.128, 6.868], [5.628, 7.296, 11.296], [0.729, 8.065, 16.201], [9.746, 4.379, 5.739], [3.961, 7.389, 9.096], [6.796, 8.162, 7.644], [7.65, 5.815, 6.788], [4.055, 0.388, 8.223], [0.745, 3.134, 7.645], [2.063, 10.39, 12.887], [5.236, 6.648, 22.23], [10.471, 1.257, 18.282], [5.264, 0.348, 18.379], [8.665, 5.484, 18.277], [5.235, 2.764, 23.704], [7.048, 8.257, 19.624], [3.485, 4.06, 23.334], [1.806, 0.424, 18.268], [1.736, 2.765, 23.706], [6.987, 9.312, 23.331], [10.486, 0.282, 21.945], [6.985, 2.811, 21.749], [7.012, 6.873, 18.165], [5.238, 8.017, 23.701], [5.235, 10.457, 23.756], [3.547, 9.714, 17.93], [3.483, 2.81, 21.749], [1.947, 5.776, 18.176], [3.486, 9.311, 23.331], [6.883, 9.668, 18.135], [6.983, 4.061, 23.334], [10.355, 2.954, 19.548], [5.2, 9.476, 19.897], [10.479, 6.492, 18.25], [3.486, 0.283, 21.942], [3.553, 1.828, 18.071], [8.733, 6.647, 22.232], [10.489, 8.061, 21.745], [1.699, 9.477, 19.755], [6.934, 1.704, 17.981], [10.486, 9.308, 23.332], [1.841, 1.637, 20.017], [3.487, 5.533, 21.944], [10.19, 5.116, 14.063], [5.238, 1.635, 20.037], [1.735, 6.647, 22.229], [3.648, 4.42, 18.036], [1.595, 4.156, 19.574], [8.621, 1.648, 20.038], [8.736, 8.016, 23.702], [8.735, 10.458, 23.76], [6.965, 3.042, 19.653], [1.549, 4.276, 16.833], [5.22, 4.212, 19.963], [10.486, 2.808, 21.752], [8.576, 0.39, 18.228], [0.046, 8.112, 19.554], [3.437, 3.116, 19.696], [8.945, 9.387, 19.52], [5.237, 1.398, 22.231], [3.487, 8.06, 21.747], [1.735, 5.206, 23.757], [5.235, 5.207, 23.758], [5.33, 5.668, 18.464], [1.735, 1.397, 22.233], [8.737, 2.766, 23.706], [9.65, 3.71, 17.828], [6.868, 4.343, 18.046], [8.732, 5.206, 23.76], [6.984, 5.533, 21.944], [1.82, 6.922, 20.037], [6.989, 8.061, 21.746], [1.735, 8.015, 23.7], [6.988, 0.285, 21.943], [1.736, 10.456, 23.759], [3.483, 8.39, 19.679], [10.484, 4.061, 23.335], [1.914, 1.64, 16.215], [5.314, 6.936, 20.122], [8.744, 6.942, 20.078], [8.737, 1.398, 22.234], [10.483, 5.533, 21.946], [5.344, 10.067, 15.725], [3.694, 7.004, 18.215], [9.904, 7.461, 15.526], [2.979, 4.358, 14.757], [4.707, 4.951, 14.687], [7.149, 3.26, 16.067], [7.995, 6.725, 11.564], [8.943, 10.376, 16.331], [0.104, 4.103, 12.089], [6.273, 3.961, 13.91], [4.854, 3.246, 15.901], [4.365, 3.352, 12.442], [3.981, 8.146, 16.128], [8.683, 0.174, 11.817], [8.658, 4.236, 19.972], [10.325, 3.538, 15.686], [8.55, 5.296, 16.072], [1.451, 8.988, 15.001], [2.993, 3.122, 16.448]]}, "structure_after_r2SCAN": {"cell_angstrom": [10.5, 10.5, 29.0], "elements": "O O O O O O Si O O O O O Si Si O O Si O O Si O O Si Si O O O Si O Si Si O O O O O Si O O O Si O O Si Si Si O Si Si Si Si Si O O Si Si O O O O O Si O O Si O O O O O O O Hf O Hf Hf O Hf Hf Hf O Hf O O O O O O O Hf Hf O Hf Hf O O O O Hf O O O Hf O O O O Hf O O O O O Hf O O O Hf Hf Hf O Hf O O O Hf Hf O O O O O O O O O O Hf Hf O O O Hf O O O O O Nb Ca Ca O Ca O O O Ca Ca O Ca O O Nb", "tags": "1101110100001111010000111111010101100110101000101111100111111001100000012111212122221221212121112122112121121112211121111222212211221222212111221111111111111111111", "positions_angstrom": [[0.728, 8.578, 17.426], [5.328, 5.614, 16.036], [5.738, 10.232, 6.352], [5.298, 9.015, 13.406], [1.505, 9.544, 10.421], [3.849, 0.182, 10.817], [6.43, 6.566, 7.58], [0.693, 8.013, 12.332], [1.25, 0.537, 7.465], [0.655, 1.933, 5.345], [3.642, 8.702, 6.79], [6.142, 5.999, 9.102], [6.097, 2.581, 12.835], [4.92, 6.469, 10.042], [10.058, 1.199, 9.087], [3.425, 8.234, 11.788], [0.728, 7.141, 7.981], [2.15, 1.723, 9.553], [9.621, 7.134, 5.435], [8.644, 1.46, 8.32], [10.139, 5.967, 7.739], [3.02, 0.403, 5.672], [3.802, 3.682, 11.068], [8.942, 0.082, 14.689], [8.122, 6.494, 13.667], [9.642, 2.453, 11.383], [10.102, 10.078, 13.591], [9.194, 5.856, 14.667], [0.461, 9.756, 5.24], [4.736, 7.738, 12.601], [0.999, 1.764, 8.502], [4.178, 5.191, 10.576], [2.16, 6.698, 7.329], [0.766, 7.236, 9.626], [7.132, 2.308, 11.632], [4.944, 6.432, 6.866], [1.363, 0.512, 5.849], [7.91, 2.535, 9.276], [7.609, 10.022, 13.877], [7.773, 0.113, 8.093], [3.687, 1.222, 9.578], [8.379, 9.39, 5.923], [8.472, 4.72, 10.885], [7.14, 9.61, 6.98], [4.124, 10.233, 6.73], [3.674, 7.267, 7.501], [4.432, 2.608, 9.942], [10.28, 2.947, 6.33], [0.374, 8.393, 10.731], [6.009, 10.244, 14.232], [0.968, 9.19, 13.478], [8.314, 3.14, 10.778], [2.01, 6.586, 16.244], [0.056, 8.493, 7.386], [9.87, 8.713, 5.933], [2.76, 9.684, 11.458], [8.868, 1.673, 14.651], [9.327, 8.787, 10.735], [2.29, 3.633, 11.411], [4.559, 6.511, 13.606], [5.681, 1.155, 13.47], [9.252, 5.818, 6.382], [8.962, 2.128, 6.868], [5.67, 7.261, 11.295], [0.826, 7.662, 16.058], [9.746, 4.379, 5.739], [3.961, 7.389, 9.096], [6.796, 8.162, 7.644], [7.65, 5.815, 6.788], [4.055, 0.388, 8.223], [0.745, 3.134, 7.645], [2.114, 10.173, 12.857], [5.405, 6.149, 21.977], [10.7, 0.804, 17.996], [5.461, -0.124, 17.968], [8.812, 5.029, 18.056], [5.404, 2.265, 23.45], [7.22, 7.818, 19.375], [3.654, 3.561, 23.08], [1.949, -0.152, 18.235], [1.905, 2.265, 23.453], [7.156, 8.812, 23.078], [10.655, -0.218, 21.692], [7.154, 2.311, 21.496], [7.176, 6.42, 17.964], [5.407, 7.517, 23.448], [5.404, 9.957, 23.502], [3.672, 9.239, 17.685], [3.652, 2.31, 21.496], [2.111, 5.306, 17.948], [3.654, 8.811, 23.078], [7.097, 9.215, 17.856], [7.152, 3.561, 23.08], [10.505, 2.503, 19.272], [5.397, 9.0, 19.557], [10.634, 6.0, 18.024], [3.654, -0.217, 21.688], [3.448, 1.381, 17.66], [8.902, 6.147, 21.978], [10.658, 7.562, 21.492], [1.892, 8.961, 19.656], [7.152, 1.257, 17.74], [10.655, 8.809, 23.079], [2.029, 1.132, 19.832], [3.656, 5.034, 21.691], [10.273, 4.897, 13.908], [5.326, 1.166, 19.656], [1.904, 6.147, 21.976], [3.813, 3.993, 17.816], [1.743, 3.648, 19.305], [8.809, 1.16, 19.788], [8.905, 7.516, 23.449], [8.904, 9.958, 23.507], [7.118, 2.567, 19.412], [1.653, 3.83, 16.617], [5.375, 3.728, 19.745], [10.655, 2.309, 21.498], [8.777, -0.067, 18.026], [0.193, 7.586, 19.36], [3.608, 2.61, 19.396], [9.116, 8.906, 19.301], [5.406, 0.898, 21.978], [3.656, 7.56, 21.494], [1.904, 4.707, 23.503], [5.404, 4.707, 23.505], [5.475, 5.206, 18.258], [1.904, 0.897, 21.98], [8.906, 2.266, 23.453], [9.732, 3.198, 17.541], [7.011, 3.896, 17.85], [8.901, 4.707, 23.506], [7.153, 5.033, 21.69], [1.988, 6.417, 19.788], [7.158, 7.562, 21.493], [1.904, 7.515, 23.447], [7.157, -0.215, 21.69], [1.905, 9.956, 23.506], [3.701, 7.902, 19.452], [10.653, 3.561, 23.082], [2.028, 1.617, 15.186], [5.448, 6.476, 19.886], [8.914, 6.455, 19.843], [8.906, 0.898, 21.981], [10.652, 5.033, 21.692], [5.555, 10.196, 15.758], [3.844, 6.555, 17.96], [9.959, 7.133, 15.428], [3.187, 4.253, 14.597], [4.954, 4.656, 14.528], [7.351, 2.848, 15.924], [8.034, 6.788, 11.587], [9.146, 9.965, 16.114], [0.313, 4.317, 11.89], [6.654, 3.714, 13.858], [5.021, 2.95, 15.61], [4.766, 3.411, 12.376], [4.02, 7.626, 15.91], [8.941, 0.381, 11.691], [8.837, 3.75, 19.734], [10.508, 3.122, 15.354], [8.657, 4.916, 15.914], [1.509, 8.66, 14.892], [3.097, 2.755, 16.054]]}, "run_times": ["melt and quench of 2 cells with the learned potential PET-MAD, 64 runs (163 atoms): 3,437 to 7,328 s each on 4 vCPUs (AMD EPYC).", "r²SCAN relaxation, 128 runs (163 atoms): 124 to 927 s each on 16 vCPUs (AMD EPYC, Intel Xeon).", "HSE06 single point, 4 runs (163 atoms): 582 to 1,084 s each on 16 vCPUs (AMD EPYC, Intel Xeon)."]}